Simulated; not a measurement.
{"formula": "BaGa2As", "space_group": "Cm", "property": "relaxed structure and formation energy", "method": {"name": "r²SCAN+rVV10", "program": "dft"}, "notes": ["A learned potential took the relaxation's first steps, and DFT finished it. No distortion of lower symmetry was looked for, except any that an order of spins or orbitals brings, so the crystal may be unstable against one.", "The hull is built from a list of measured and predicted phases of these elements, in the same method. Most of those were relaxed by a learned potential and then loosely by DFT, which in a few left the potential's cell as it was.", "The states at the Fermi level are averaged over about 0.1 eV.", "A label such as Ba1 counts that element's sites, in the structure's order.", "The formation energy is relative to bcc Ba, α-Ga and grey As.", "Our list of phases has no other structure of this formula, so none was compared."], "values": {"formation_energy_eV_per_atom": -0.699, "energy_above_hull_meV_per_atom": 98, "cohesive_energy_eV_per_atom": 3.54, "band_gap_eV": 0.0, "states_at_fermi_level_per_eV_per_atom": 0.07, "unenhanced_sommerfeld_coefficient_mJ_per_K2_per_mol_of_atoms": 0.17, "density_g_per_cm3": 5.81, "volume_Å3_per_atom": 25.14, "magnetic_order": "none", "dimensions_of_bonding": 3, "is_polar": true, "nearest_neighbours_Å": {"Ga–As": 2.51, "Ga–Ga": 2.52, "Ba–Ga": 3.12}, "neighbours": {"Ba1": "11 Ga at 3.35 to 3.91 Å, 2 As at 3.37 Å and 1 Ba at 4.07 Å [2 more As at 4.02 to 4.06 Å]", "Ba2": "7 Ga at 3.12 to 3.76 Å, 5 As (1 at 3.31, 2 at 3.37 and 2 at 3.38 Å) and 1 Ba at 4.07 Å", "Ga1": "1 As at 2.51 Å, 3 Ga (2 at 2.52 and 1 at 2.75 Å) and 4 Ba (1 at 3.12, 2 at 3.37 and 1 at 3.66 Å) [2 more Ga at 3.52 Å]", "Ga2": "2 As at 2.63 Å, 2 Ga at 2.70 and 2.75 Å and 5 Ba (2 at 3.37, 1 at 3.48 and 2 at 3.76 Å)", "Ga3": "4 Ga (2 at 2.52, 1 at 2.70 and 1 at 2.73 Å) and 4 Ba (2 at 3.35 and 2 at 3.51 Å)", "Ga4": "3 As (1 at 2.60 and 2 at 2.63 Å), 1 Ga at 2.73 Å and 3 Ba (1 at 3.44 and 2 at 3.47 Å)", "As1": "3 Ga (1 at 2.51 and 2 at 2.63 Å) and 4 Ba at 3.37 Å", "As2": "3 Ga (1 at 2.60 and 2 at 2.63 Å) and 3 Ba (1 at 3.31 and 2 at 3.38 Å)"}, "lowest_mixture_of_other_formulas": [{"formula": "BaGa4", "space_group": "I4/mmm", "share_of_atoms": 0.417, "formation_energy_eV_per_atom": -0.527, "structure_is_from": "the Materials Project"}, {"formula": "Ba7Ga4As9", "space_group": "Pmmn", "share_of_atoms": 0.333, "formation_energy_eV_per_atom": -1.121, "structure_is_from": "the Materials Project"}, {"formula": "BaGa2As2", "space_group": "P2_1/c", "share_of_atoms": 0.25, "formation_energy_eV_per_atom": -0.814, "structure_is_from": "the Materials Project"}], "energy_above_that_mixture_meV_per_atom": 98}, "structure": {"cell": {"a": 11.807, "b": 4.318, "c": 8.753, "beta": 115.64}, "sites": [["Ba", "2a", 0, 0, 0], ["Ba", "2a", 0.0585, 0, 0.4934], ["Ga", "2a", 0.2569, 0, 0.8717], ["Ga", "2a", 0.3849, 0, 0.6729], ["Ga", "2a", 0.6383, 0, 0.8409], ["Ga", "2a", 0.7536, 0, 0.1869], ["As", "2a", 0.3806, 0, 0.1884], ["As", "2a", 0.7799, 0, 0.498]], "relaxed_in": "r²SCAN+rVV10", "before_relaxation": {"source": "a calculated one from the Alexandria database", "space_group": "Cm", "cell": {"a": 11.912, "b": 4.411, "c": 8.881, "beta": 115.32}, "sites": [["Ba", "2a", 0, 0, 0], ["Ba", "2a", 0.0573, 0, 0.497], ["Ga", "2a", 0.2582, 0, 0.8763], ["Ga", "2a", 0.385, 0, 0.674], ["Ga", "2a", 0.6399, 0, 0.842], ["Ga", "2a", 0.7532, 0, 0.19], ["As", "2a", 0.3813, 0, 0.1915], ["As", "2a", 0.7793, 0, 0.5028]]}}, "notes_on_the_results": {"notes": ["Through its 2 As, Ba1 shares edges with 1 Ba and 1 Ga, and corners with 4 Ba (Ba–As–Ba 80 to 123°) and 4 Ga. Through its 5 As, Ba2 shares a face with 1 Ga, edges with 3 Ba and 1 Ga, and corners with 6 Ba (Ba–As–Ba 123 to 140°) and 10 Ga. Through its 1 As, Ga1 shares corners with 4 Ba and 2 Ga (Ga–As–Ga 86°). Through its 2 As, Ga2 shares an edge with 1 Ba, and corners with 4 Ba and 4 Ga (Ga–As–Ga 111 to 115°). Through its 3 As, Ga4 shares a face with 1 Ba, an edge with 1 Ba, and corners with 6 Ba and 6 Ga (Ga–As–Ga 86 to 115°).", "No moments survive from a start with parallel spins.", "It has no gap, as the valence and conduction bands overlap, by at least 0.55 eV."], "on_the_method": {"known_error": "On compounds with a large volume per atom in our tests, it missed measured formation enthalpies by 0.06 eV per atom and volumes by 1.7% on average. Its competing phases and elements may have used any of our builds. Put on one zero, their energies agreed within 0.13 meV per atom in nine of ten, but about one magnetic run in fifty ended in another state."}}, "run_times": {"relaxation_and_ground_state": ["The learned potential PET-MAD, first guess at the structure, which DFT may not use (8 atoms): 10 s on 4 vCPUs (AMD EPYC).", "r²SCAN+rVV10 single point, 2 runs (8 atoms): 14 s (192 k-points, light settings) and 15 s (54 k-points, spin-polarised) on 4 vCPUs (AMD EPYC).", "r²SCAN+rVV10 single point, 2 runs (8 atoms): 10 s (192 k-points, spin-polarised, light settings) and 15 s (480 k-points) on 16 vCPUs (AMD EPYC).", "r²SCAN+rVV10 relaxation (8 atoms, 200 k-points, 6 steps): 21 s on 16 vCPUs (Intel Xeon).", "r²SCAN+rVV10 single point with band energies, 3 runs (8 atoms, 240 k-points): from 9 s (bands at 19 k-points) to 40 s (bands at 1,017 k-points) on 16 vCPUs (AMD EPYC), summing to 74 s.", "Together these used 35 vCPU-minutes."]}}